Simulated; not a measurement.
{"formula": "Sc3In", "space_group": "P6_3/mmc", "property": "relaxed structure and ground state", "method": {"name": "LAK", "program": "VASP 6.6.1", "in_general": "The crystal is relaxed with density functional theory in VASP, a plane-wave PAW code, using LAK, a meta-GGA functional, with spin. DFT starts from a learned potential's guess (PET-MAD or PET-OMat) where that lies near the starting structure, and from the starting structure too where the guess goes far. A few collinear magnetic orders are tried wherever a moment survives, and the relaxation keeps the starting symmetry unless such an order lowers it. All this is at 0 K, for perfectly ordered crystals, without zero-point energy, spin–orbit coupling, a Hubbard U or long-range dispersion forces. VASP gives the energies, forces and stresses, and our own optimiser moves the atoms and the cell, with the stress corrected for the finite cutoff."}, "values": {"volume_Å3_per_atom": 24.11, "density_g_per_cm3": 4.3, "formation_energy_eV_per_atom": -0.338, "band_gap_eV": 0.0, "magnetic_order": "ferromagnetic", "net_spin_moment_μB_per_formula_unit": 1.85, "largest_atomic_spin_moment_μB": 0.45}, "structure": {"cell": {"a": 6.488, "c": 5.289}, "sites": [["Sc", "6h", 0.8311, 0.6622, 0.25], ["In", "2c", "1/3", "2/3", 0.25]], "relaxed_in": "LAK", "starting_structure": "a measured one from the Crystallography Open Database", "before_relaxation": {"space_group": "P6_3/mmc", "cell": {"a": 6.421, "c": 5.183}, "sites": [["Sc", "6h", 0.833, 0.666, 0.25], ["In", "2c", "1/3", "2/3", 0.25]]}}, "measured": ["Measured at an unlisted temperature: a = 6.421 Å and c = 5.183 Å (Compton and Matthias, Acta Crystallographica 15, 94, 1962; COD 2310365). The relaxed volume is 4.2% larger. In the measured cell, the relaxed fractional coordinates put every atom within 0.03 Å of its measured place."], "notes_on_the_results": {"notes": ["Relaxed Sc₃In: space group P6_3/mmc, 8 atoms in the primitive cell, 24.11 Å³ per atom, 4.30 g/cm³", "Neighbours: Sc has 8 Sc (2 at 3.20, 4 at 3.26 and 2 at 3.29 Å) and 4 In (2 at 3.23 and 2 at 3.24 Å) [anticuboctahedron]. In has 12 Sc (6 at 3.23 and 6 at 3.24 Å) [anticuboctahedron].", "Formation energy: −0.338 eV per atom, from hcp Sc (space group P6_3/mmc, ferromagnetic in LAK, unlike the real metal) and tetragonal In (space group I4/mmm).", "Magnetism: ferromagnetic, with a net moment of 1.85 μB per formula unit (μ₀M = 0.224 T). The moments within atomic spheres, whose radii are about 0.4 of each atom's shortest bond and so grow with it, are Sc 0.45, In −0.10 μB.", "This is the lowest state found from 12 collinear starts. On the structure relaxed from parallel spins, rougher runs with fewer k-points give the states these energies in meV per Sc, by the share of Sc–Sc pairs that are opposed: parallel, 0; 1/3 at 3.26 Å, 2/3 at 3.29 Å and 1/3 at 4.57 Å, +11.8; half at 3.26 Å, 2/3 at 3.29 Å and half at 4.57 Å (0.3 μB on Sc), +14.6; half at 3.26 Å, none at 3.29 Å and half at 4.57 Å (0.3 μB on Sc), +16.9. With each relaxed and with the full k-points, the best other state lies 11.1 meV per Sc higher. The list leaves out further states, from +23 up.", "Band gap (LAK): none, so it is a metal. The density of states at the Fermi level, averaged over about 0.1 eV, is 0.77 per eV per atom. Its spin polarisation is 73%, in favour of the majority spin."]}, "run_times": {"this_calculation": ["VASP, LAK single point, 10 runs: from 3.5 min (8 atoms, 150 k-points, light settings) to 26 min (16 atoms, 75 k-points, spin-polarised, light settings) on 4 vCPUs, summing to 1.8 h.", "VASP, LAK single point, 6 runs (16 atoms, spin-polarised): from 19 min (108 k-points, light settings) to 64 min (144 k-points) on 16 vCPUs, summing to 3.4 h.", "The learned potential PET-OMat, finite-difference Hessian to precondition DFT's relaxation, 2 runs: 8 s (16 atoms) and 10 s (8 atoms) on 4 vCPUs (Intel Xeon).", "VASP, LAK relaxation, 2 runs (spin-polarised, 4 steps): 13 min (8 atoms, 150 k-points) and 38 min (16 atoms, 60 k-points) on 16 vCPUs.", "VASP, LAK single point with band energies (8 atoms, 288 k-points, bands at 68 k-points, spin-polarised): 8.9 min on 16 vCPUs (Intel Xeon).", "Together these used 77 vCPU-hours."]}}